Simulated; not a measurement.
{"formula": "YAlTe3", "space_group": "Ama2", "property": "effective masses", "method": {"name": "r²SCAN+rVV10 without spin–orbit coupling or phonons, as the bare bands' conductivity masses, averaged over each edge's carriers at 300 K", "program": "The DFT code and BoltzTraP2 26.3.1", "known_error": "In our tests against HSE06 with spin–orbit coupling, r²SCAN's mean masses were 8% off for the electrons of 12 semiconductors and 13% off for the holes of nine, which were mostly too light."}, "notes": ["The layers lie in the ac plane.", "A carrier's mass is the harmonic mean over directions.", "The distance to the next band is the least at one k-point, among the states within 0.1 eV of the edge.", "Spin–orbit coupling on its heavy atoms can change the masses markedly.", "Coordinates of k are in the reciprocal axes of the conventional cell.", "The remaining notes are on the crystal's structure and ground state.", "The gap in r²SCAN+rVV10 is typically 20 to 30% too narrow, by our tests.", "With spin–orbit coupling a gap in r²SCAN+rVV10 is usually too narrow, so it needn't be nearer the real one than the gap without."], "values": {"electron_mass_mₑ": 0.5, "electron_masses_by_direction_mₑ": {"along a": 0.2, "along c": 0.96, "along b": 28}, "electron_mass_within_layers_mₑ": 0.33, "electron_density_of_states_mass_mₑ": 1.0, "effective_density_of_conduction_states_at_300_K_per_cm3": 2.6e+19, "conduction_bottom_at": "zone-boundary point k = (0, 1, 0)", "distance_to_the_next_conduction_band_eV": 0.14, "hole_mass_mₑ": 0.47, "hole_masses_by_direction_mₑ": {"along a": 0.2, "along c": 1.0, "along b": 2.7}, "hole_mass_within_layers_mₑ": 0.33, "hole_density_of_states_mass_mₑ": 0.69, "effective_density_of_valence_states_at_300_K_per_cm3": 1.5e+19, "valence_top_at": "Γ", "distance_to_the_next_valence_band_eV": 0.25}, "structure": {"cell": {"a": 4.271, "b": 23.837, "c": 7.096}, "sites": [["Y", "4b", 0.25, 0.1685, 0], ["Al", "4b", 0.25, 0.3772, 0.0767], ["Te", "4b", 0.25, 0.0705, 0.7181], ["Te", "4b", 0.25, 0.2771, 0.24], ["Te", "4b", 0.25, 0.393, 0.7169]], "relaxed_in": "r²SCAN+rVV10", "starting_structure": "a calculated one from the Alexandria database"}, "ground_state": {"method": "r²SCAN+rVV10", "program": "dft", "energy_above_hull_meV_per_atom": 38, "magnetic_order": "none"}, "run_times": {"this_property": ["r²SCAN+rVV10 single point with band energies, 6 runs (10 atoms, 32 k-points): from 13 s (bands at 39 k-points) to 46 s (bands at 320 k-points) on 16 vCPUs (AMD EPYC), summing to 2.9 min.", "BoltzTraP2, band interpolation and Boltzmann transport (10 atoms, 6 bands, 564 irreducible k-points): 17 s on 4 vCPUs (AMD EPYC).", "Together these used 48 vCPU-minutes."]}}